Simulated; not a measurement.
{"series": "A free film of polar orthorhombic (Pca2₁) HfO2 with (001) faces, 6 layers of cations thick, at its crystal's own lattice, with 3 × (H2O taken up) on each face of the cell", "what_changes": "what cancels the polarisation's bound charge", "about": "These values are gathered from the members' own records, and the series may have further members that aren't given here. A pair of members is compared in the methods that have both. The methods disagree on it if two put it in opposite orders, each by more than any stated margin, and it's otherwise too close to tell if one is within that margin. Signs are counted likewise. A percentage is null where the mean size is within the margin. Agreement between methods doesn't show that they're right.", "quantities": [{"quantity": "the film's energy over the compound's usual crystal, against free H2O at 0 K, in meV per cation", "methods_and_checks": [{"for": ["nothing"], "about": "Single points, in VASP unless another code is named, on r²SCAN+rVV10 structures that the learned potential PET-MAD searched, at 0 K with static nuclei. One-shot HSE06 is HSE06's energy and levels on r²SCAN+rVV10's orbitals, without self-consistency. r²SCAN+rVV10's adsorption energies of water, with no vibrations, against 10 heats measured on oxides' powders: 39% off on average (our mark is 25%), and 10 are too large in size; the changes between them are 59% off (mark 50%), and 26 of 33 go the right way. This missed our marks. r²SCAN+rVV10's adsorption energies of water and ammonia, with no vibrations, against 6 from thermal desorption off single faces of TiO2 and MgO: 24% off on average (our mark is 25%), and 5 are too large in size; the changes between them are 40% off (mark 50%), and 6 of 6 go the right way. This met our marks. r²SCAN+rVV10's surface energies with water, against 7 measured on powders: 62% off on average (our mark is 25%), and 0 are too large in size; the changes between them are 92% off (mark 50%), and 13 of 17 go the right way. This missed our marks. A search with twice the effort, from another seed, found a lower form, by over 0.02 J/m², in 3 of 34 films with an ending or moved ions that keep their phase. The largest gain was 0.09 J/m², or 8% of their mean surface energy. The records give the forms so found, but a film with no such start may have missed as much."}, {"for": ["1 × (H⁺ taken off on the polarisation's positive face and H⁺ added on its negative one)"], "about": "Single points, in VASP unless another code is named, on r²SCAN+rVV10 structures that the learned potential PET-MAD searched, at 0 K with static nuclei. One-shot HSE06 is HSE06's energy and levels on r²SCAN+rVV10's orbitals, without self-consistency. It hasn't been checked against measurements. A search with twice the effort, from another seed, found a lower form, by over 0.02 J/m², in 3 of 34 films with an ending or moved ions that keep their phase. The largest gain was 0.09 J/m², or 8% of their mean surface energy. The records give the forms so found, but a film with no such start may have missed as much."}], "members": [{"member": "nothing", "note": "It has left its phase, as it was cut, and its middle fits the monoclinic (P2₁/c) crystal. Some of its molecules are on no cation, and its levels depend on how those are turned, so they aren't compared.", "r²SCAN+rVV10": -96.6, "r²SCAN": -85.4, "PBEsol": -105.8, "LDA": -260.8, "one-shot HSE06": -40.8, "HSE06": -43.6}, {"member": "1 × (H⁺ taken off on the polarisation's positive face and H⁺ added on its negative one)", "note": "The first empty level of the film lies so near the vacuum's that it may be a state of the vacuum. Some of its molecules are on no cation, and its levels depend on how those are turned, so they aren't compared.", "r²SCAN+rVV10": -112.2, "r²SCAN": -91.1, "PBEsol": -119.6, "LDA": -262.4, "one-shot HSE06": -28.8, "HSE06": -30.4}], "agreement": {"margin": 3.0, "all methods": {"on_each_member's_sign": {"agree": 2, "disagree": 0}, "on_each_pair's_order": {"agree": 0, "disagree": 1}}, "r²SCAN against r²SCAN+rVV10": {"on_each_member's_sign": {"agree": 2, "disagree": 0}, "on_each_pair's_order": {"agree": 1, "disagree": 0}, "mean_difference": 16.1, "mean_absolute_difference_as_percent_of_the_mean_size": 15.5, "mean_absolute_difference_in_changes_between_members_as_percent_of_their_mean_size": 63.5}, "PBEsol against r²SCAN+rVV10": {"on_each_member's_sign": {"agree": 2, "disagree": 0}, "on_each_pair's_order": {"agree": 1, "disagree": 0}, "mean_difference": -8.3, "mean_absolute_difference_as_percent_of_the_mean_size": 8.0, "mean_absolute_difference_in_changes_between_members_as_percent_of_their_mean_size": 11.5}, "LDA against r²SCAN+rVV10": {"on_each_member's_sign": {"agree": 2, "disagree": 0}, "on_each_pair's_order": {"agree": 0, "disagree": 0, "too_close_to_tell": 1}, "mean_difference": -157.0, "mean_absolute_difference_as_percent_of_the_mean_size": 150.6, "mean_absolute_difference_in_changes_between_members_as_percent_of_their_mean_size": 89.7}, "one-shot HSE06 against r²SCAN+rVV10": {"on_each_member's_sign": {"agree": 2, "disagree": 0}, "on_each_pair's_order": {"agree": 0, "disagree": 1}, "mean_difference": 69.6, "mean_absolute_difference_as_percent_of_the_mean_size": 66.7, "mean_absolute_difference_in_changes_between_members_as_percent_of_their_mean_size": 176.9}, "HSE06 against r²SCAN+rVV10": {"on_each_member's_sign": {"agree": 2, "disagree": 0}, "on_each_pair's_order": {"agree": 0, "disagree": 1}, "mean_difference": 67.4, "mean_absolute_difference_as_percent_of_the_mean_size": 64.6, "mean_absolute_difference_in_changes_between_members_as_percent_of_their_mean_size": 184.6}}}]}